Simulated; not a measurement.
{"formula": "Eu3OsO7", "space_group": "Cmcm", "property": "electric field gradients and quadrupole couplings", "method": {"name": "r²SCAN", "program": "dft", "known_error": "These runs use the DFT code's usual PAW data, as the ground state did."}, "notes": ["The gradients are for atoms at rest. Vzz is the tensor's principal value of largest size. A coupling is the size of eQVzz/h, for the isotope's tabulated quadrupole moment Q (Stone, IAEA, INDC(NDS)-0833, 2021). A site's number counts its element's sites in the structure's order.", "Spin–orbit coupling is left out, which can move the gradients at and beside Eu and Os. In our tests it moved some heavy elements' by next to nothing, and Bi's in Bi₂Se₃ by over half.", "We haven't compared a gradient at Os with measurement, so the known error doesn't cover it.", "The gradient at Os depends on how its open d shell is filled, which spin–orbit coupling, left out here, can change. In our tests on four salts of Fe with nearly degenerate d orbitals, the splittings were mostly 1.6 to 3 times too large.", "The remaining notes are on the crystal's structure and ground state.", "r²SCAN can make the volume of a compound of divalent Eu 5% too small. It also binds trivalent Eu too weakly, by about 0.6 eV for each Eu atom beyond its usual error, in our test against measurement.", "The magnetic orders were compared without spin–orbit coupling, which is strong on Os, and can change which is lowest.", "r²SCAN can give a metal moments that are too large, or that the real one lacks, and can choose the wrong order."], "caution": "Some of these results are doubtful; see the notes after them.", "values": {"sites": {"Eu1": {"Vzz_1e21_V_per_m2": null}, "Eu2": {"Vzz_1e21_V_per_m2": null}, "Os": {"Vzz_1e21_V_per_m2": 14.8, "asymmetry": 0.52, "isotope": "189Os", "quadrupole_coupling_size_MHz": 307, "highest_NQR_line_MHz": 160}, "O1": {"Vzz_1e21_V_per_m2": 8.51, "asymmetry": 0.25, "isotope": "17O", "quadrupole_coupling_size_MHz": 5.27, "highest_NQR_line_MHz": 1.56}, "O2": {"Vzz_1e21_V_per_m2": -0.39, "asymmetry": 0.91, "isotope": "17O", "quadrupole_coupling_size_MHz": 0.238, "highest_NQR_line_MHz": 0.064}, "O3": {"Vzz_1e21_V_per_m2": 5.53, "asymmetry": 0.33, "isotope": "17O", "quadrupole_coupling_size_MHz": 3.42, "highest_NQR_line_MHz": 1.01}}}, "structure": {"cell": {"a": 10.776, "b": 7.33, "c": 7.495}, "sites": [["Eu", "4a", 0, 0, 0], ["Eu", "8g", 0.2288, 0.2971, 0.25], ["Os", "4b", 0, 0.5, 0], ["O", "4c", 0, 0.4285, 0.25], ["O", "8g", 0.1318, 0.0263, 0.25], ["O", "16h", 0.1252, 0.3122, 0.5359]], "relaxed_in": "r²SCAN", "starting_structure": "a calculated one from the Materials Project"}, "ground_state": {"method": "r²SCAN", "program": "dft", "energy_above_hull_meV_per_atom": 0, "magnetic_order": "ferrimagnetic", "kind_of_order_is_decided_in_this_method": false}, "notes_on_the_results": {"notes": ["In 10²¹ V/m², Vzz comes out as −17.2 (asymmetry 1.00) at Eu1 and +14.1 (asymmetry 0.15) at Eu2. That isn't given as a value, since the f shell isn't half full, and this calculation can't be relied on for which of its orbitals are filled.", "By Löwdin's projections in the DFT code, Os's d orbitals hold 5.71 electrons, and dxy + dx²−y² − (dxz + dyz)/2 − dz² is +0.07, with z along the axis of Vzz. These counts move charge from anions to cations, so they compare only between sites with like neighbours, and to about 0.03 electron. A positive imbalance makes Vzz more positive, but uneven p orbitals, which aren't counted, often outweigh it.", "At O1, O2 and O3, a coarser mesh of k-points may change the gradient by up to a quarter, or by 0.04 × 10²¹ V/m² where it is small.", "The gradients are those of the magnetic state, whose order, uneven filling of the orbitals or slight distortion can give a site a gradient or an asymmetry that the structure's symmetry forbids. Where it makes a site's atoms differ, the largest is given. Vzz runs from +9.1 to +14.8 at Os, from −17.2 to −15.1 at Eu1 and from +4.37 to +5.53 at O3. An NQR line leaves out the hyperfine field of that order, which would split it.", "Where the asymmetry is near 1, Vzz's sign and axis say little.", "The remaining notes are on the crystal's structure and ground state.", "Its Eu has a moment of about 6 μB, which marks it as trivalent, or nearly so. The real trivalent ion has no moment in its ground state, since its orbital moment, which is left out here, cancels its spin. r²SCAN also puts its one empty majority-spin 4f level at or just above the Fermi level, which closes any real gap or makes it far too narrow.", "The magnetic order is undecided, since the lowest states are too close to rank with confidence.", "In its magnetic order, a distortion shifts atoms by up to 0.02 Å, which is averaged out in the structure that is given.", "r²SCAN puts europium's filled 4f states too high, which often closes a gap, and then makes its magnetic order unreliable. In that functional the crystal's electrons nearly fill whole bands, so the real one may well be a semiconductor."]}, "run_times": {"this_property": ["r²SCAN single point with electric field gradients (22 atoms, 700 k-points, spin-polarised): 2.3 min on 16 vCPUs (Intel Xeon).", "r²SCAN single point with electric field gradients on a coarser k-mesh as a check (22 atoms, 300 k-points, spin-polarised): 87 s on 16 vCPUs (Intel Xeon).", "r²SCAN single point (22 atoms, 300 k-points, spin-polarised): 3.9 min on 16 vCPUs (AMD EPYC).", "Together these used 2.0 vCPU-hours."]}}